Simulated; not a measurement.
{"formula": "Ba7Al3N2", "space_group": "P2/m", "property": "electric field gradients and quadrupole couplings", "method": {"name": "r²SCAN", "program": "dft", "known_error": "In our tests on 74 crystals, none a known magnet or with a U, 83 quadrupole couplings lay typically 10% from the measured ones, but small ones can be far off, and in four salts with nearly degenerate d orbitals Fe's Mössbauer splittings were mostly 1.6 to 3 times too large."}, "notes": ["The gradients are those of the magnetic state, whose order, uneven filling of the orbitals or slight distortion can give a site a gradient or an asymmetry that the structure's symmetry forbids. An NQR line leaves out the hyperfine field of that order, which would split it.", "The remaining notes are on the crystal's structure and ground state.", "r²SCAN can give a metal moments that are too large, or that the real one lacks, and can choose the wrong order."], "caution": "Some of these results are doubtful; see the notes after them.", "structure": {"cell": {"a": 5.257, "b": 5.646, "c": 14.014, "beta": 99.55}, "sites": [["Ba", "1a", 0, 0, 0], ["Ba", "2m", 0.1849, 0, 0.4], ["Ba", "2m", 0.4182, 0, 0.813], ["Ba", "2n", 0.0854, 0.5, 0.2215], ["Al", "1e", 0.5, 0.5, 0], ["Al", "2n", 0.3196, 0.5, 0.5641], ["N", "2m", 0.102, 0, 0.2208]], "relaxed_in": "r²SCAN", "starting_structure": "a guess, made by putting other elements into a structure that a learned potential had relaxed, and scaling its cell"}, "values": {"sites": null}, "ground_state": {"method": "r²SCAN", "program": "dft", "energy_above_hull_meV_per_atom": 260, "magnetic_order": "antiferromagnetic"}, "notes_on_the_results": {"notes": ["The gradients are for atoms at rest. Vzz is the tensor's principal value of largest size, in 10²¹ V/m², and η its asymmetry. C_Q is the size of eQVzz/h, for ²⁷Al, which has spin 5/2 and Q = +146.6 mb (Stone, IAEA, INDC(NDS)-0833, 2021). A site's number counts its element's sites in the structure's order. None is given as a value, since a gradient at Al didn't settle.", "At Al1, Vzz = +3.31 along a and η = 0.07, so ²⁷Al has C_Q = 11.7 MHz and its highest NQR line at 3.52 MHz.", "The gradient at Al2 didn't settle, since its Vzz of about −1.87 changes by 0.67 on a coarser mesh of k-points.", "Vzz at other sites: Ba1 −11.5, Ba2 −10.3 (with η = 0.86, so of unsure sign), Ba3 −28.5, Ba4 −25.6, N −0.66.", "At another element's site that isn't called unsure, a coarser mesh of k-points may change the gradient by up to a quarter, or by 0.04 × 10²¹ V/m² where it is small.", "The remaining notes are on the crystal's structure and ground state.", "The crystal's relaxation began in space group Cmmm with 12 atoms in the primitive cell, and didn't keep that symmetry."]}, "run_times": {"this_property": ["r²SCAN single point with electric field gradients, 2 runs (24 atoms, spin-polarised): 2.9 min (120 k-points) and 4.1 min (240 k-points) on 16 vCPUs (AMD EPYC).", "r²SCAN single point (24 atoms, 120 k-points, spin-polarised): 2.7 min on 16 vCPUs (AMD EPYC).", "Together these used 2.6 vCPU-hours."]}}